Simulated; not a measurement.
{"formula": "Rb4Mg3VF12", "space_group": "Im-3m", "property": "orbital make-up of the electronic states", "method": {"name": "r²SCAN+U (U = 1 eV on V), with Löwdin's projections of the states", "program": "our DFT code", "known_error": "In our tests on eleven compounds of Cr to Ni, VASP's U, which acts on other orbitals than our DFT code's, gave the d states 1 to 9 points more of the valence edge, in one made the lowest empty state another band's, and moved the d states' centre up by up to 0.4 eV and the anion's p down by up to 0.6 in the five where those were compared, while another choice of orbitals often changes a share by 10 to 60% of itself."}, "notes": ["Our DFT code projects the states on free atoms' orbitals, made orthogonal by Löwdin's method, and our own script averages over energy, so counts and shares are approximate.", "A shell's centre is the mean energy of the middle 80% of its filled states, over all its element's atoms, and its marks are the means around their 10% and 90% points. Its count includes its share of the bonds, so a formally empty shell has one too.", "What a shell has below the lowest energy that is counted, as in the 2s bands of N, O and F, is left out, so its count can be short.", "Energies are from the valence-band top, and states are counted down to −12 eV, or −17 for Rb 4p. A shell may have gaps between its marks, so its centre is a mean and needn't be a level. Weight in a distant band can pull a mark far out, and the centre too.", "The U lowers the filled states of the shell that it acts on and raises the empty ones, so these figures depend on its size.", "The shares of the highest filled and the lowest empty state are means over any states that are degenerate with them. Those within 0.3 eV can differ, since a flatter band nearby can outweigh that state.", "These states are calculated without spin–orbit coupling, which would split Rb 4p.", "The remaining notes are on the crystal's structure and ground state.", "In our tests on five chlorides and bromides, the gap in r²SCAN with a U was up to 1.5 eV too narrow. We have tested no fluoride, whose gap may be several eV too narrow.", "r²SCAN+U can choose the wrong magnetic order, or give one to a crystal that really has none."], "caution": "Some of these results are doubtful; see the notes after them.", "structure": {"cell": {"a": 8.18}, "sites": [["Rb", "8c", 0.25, 0.25, 0.25], ["Mg", "6b", 0, 0.5, 0.5], ["V", "2a", 0, 0, 0], ["F", "12d", 0.25, 0, 0.5], ["F", "12e", 0.2566, 0, 0]], "relaxed_in": "r²SCAN+U (U = 1 eV on V)", "starting_structure": "a calculated one from the Alexandria database"}, "values": {"filled_shells": {"Rb 4p": {"electrons_per_atom": 6.0, "centre_eV": -10.87, "lower_mark_eV": -11.1, "upper_mark_eV": -10.0}, "V 3d": {"electrons_per_atom": 3.4, "centre_eV": -0.72, "lower_mark_eV": -6.2, "upper_mark_eV": 0.0}, "F 2p": {"electrons_per_atom": 5.8, "centre_eV": -5.61, "lower_mark_eV": -6.9, "upper_mark_eV": -4.8}}, "shares_within_0.3_eV_of_the_valence_band_top_percent": {"V 3d": 91, "F 2p": 8, "the rest": 1}, "shares_within_0.3_eV_of_the_conduction_band_bottom_percent": {"F 2p": 1, "V 3d": 1, "the rest": 98}, "shares_of_the_highest_filled_state_percent": {"V 3d": 91, "F 2p": 8, "the rest": 1}, "shares_of_the_lowest_empty_state_percent": {"the rest": 100}, "other_spins_edge_below_the_valence_band_top_eV": 4.53, "other_spins_edge_above_the_conduction_band_bottom_eV": 0.16, "top_and_bottom_have_opposite_spins": false}, "ground_state": {"method": "r²SCAN+U", "program": "our DFT code", "energy_above_hull_meV_per_atom": 1, "magnetic_order": "ferromagnetic", "kind_of_order_is_decided_in_this_method": false}, "notes_on_the_results": {"notes": ["The highest energy at which Rb 4p holds most of the states is −10.55 eV, and the next band begins 2.45 eV above that.", "The rest of the states lies in shells that aren't named, such as most elements' outer s, or in no orbital, as between the atoms. At the conduction-band bottom it is so large that the named shells are a poor description. Most metals' empty p shells aren't projected on, so their neighbours' counts and shares take in part of that weight.", "The remaining notes are on the crystal's structure and ground state.", "The magnetic order is undecided, since the lowest states are too close to rank with confidence. The spins lie 7.1 Å or more apart and hardly couple, so they would be paramagnetic at all but the lowest temperatures.", "The gap depends on the order: in r²SCAN+U and on the same k-points, another state, with opposed spins and no net moment, has a gap that is 0.09 eV wider."]}, "run_times": {"this_property": ["Our DFT code, r²SCAN+U single point with density of states (20 atoms, 5×5×5 k-mesh, 10×10×10 k-mesh for the density of states, spin-polarised): 21 s on 16 vCPUs (Intel Xeon)."]}}